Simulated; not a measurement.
{"formula": "BaYCuTe2S", "space_group": "Cmcm", "property": "dielectric response", "method": {"name": "r²SCAN perturbation theory for the field, and r²SCAN+rVV10 finite displacements for the vibrations, at 0 K", "program": "dft", "known_error": "In our tests against measurements, in r²SCAN, electronic permittivities over 5, in transition metals' compounds, were typically 16% too high (12 crystals), and static ones under 20 in those compounds were 13% off (10, mostly measured at room temperature)."}, "notes": ["In our tests on crystals that have gaps under 1.5 eV and no Pb or Bi, the electronic permittivity was up to 40% off.", "Our six compounds of Cu had electronic permittivities 15 to 38% too high.", "The indices and the reflectance, at normal incidence, hold well below the gap and above the vibrations, and the polarisability is by Clausius and Mossotti's relation. A single permittivity is a mean over directions, and the single index and the reflectance follow from the mean electronic permittivity. The principal indices are listed lowest first, and the birefringence is their spread.", "Tensors have x along a and y in the plane of a and b, and a Born tensor is that of the atom at its site's listed position, with a row for each direction of the field.", "The listed frequencies are harmonic, at Γ and transverse, with each degenerate set given once. Stability away from Γ wasn't calculated.", "The values leave out spin–orbit coupling.", "The remaining notes are on the crystal's structure and ground state.", "r²SCAN+rVV10 puts Cu's and Ag's filled d levels too high, so such a compound's gap is typically 0.6 to 1.1 eV too narrow, and can close.", "With spin–orbit coupling a gap in r²SCAN+rVV10 is usually too narrow, so it needn't be nearer the real one than the gap without."], "caution": "Some of these results are doubtful; see the notes after them.", "structure": {"cell": {"a": 4.253, "b": 14.665, "c": 10.612}, "sites": [["Ba", "4c", 0, 0.2783, 0.25], ["Y", "4a", 0, 0, 0], ["Cu", "4c", 0, 0.5241, 0.25], ["Te", "8f", 0, 0.3586, 0.5625], ["S", "4c", 0, 0.9431, 0.25]], "relaxed_in": "r²SCAN+rVV10", "starting_structure": "a calculated one from the Open Quantum Materials Database"}, "values": {"static_permittivity": 14.5, "electronic_permittivity": 7.82, "ionic_permittivity": 6.66, "refractive_index": 2.8, "principal_refractive_indices": [2.739, 2.795, 2.854], "birefringence": 0.115, "reflectance_below_the_gap": 0.224, "electronic_polarisability_Å3_per_formula_unit": 27.4, "static_permittivity_tensor": [[14.8, 0, 0], [0, 13.5, 0], [0, 0, 15.1]], "electronic_permittivity_tensor": [[8.14, 0, 0], [0, 7.5, 0], [0, 0, 7.81]], "born_charges_e": [{"site": "Ba", "mean": 2.9, "tensor": [[2.36, 0, 0], [0, 3.56, 0], [0, 0, 2.77]]}, {"site": "Y", "mean": 3.76, "tensor": [[4.43, 0, 0], [0, 2.6, 0.58], [0, 0.37, 4.24]]}, {"site": "Cu", "mean": 0.55, "tensor": [[0.65, 0, 0], [0, 0.5, 0], [0, 0, 0.5]]}, {"site": "Te", "mean": -2.32, "tensor": [[-2.6, 0, 0], [0, -2.32, 0.24], [0, 0.44, -2.04]]}, {"site": "S", "mean": -2.56, "tensor": [[-2.23, 0, 0], [0, -2.03, 0], [0, 0, -3.43]]}], "infrared_active_frequencies_cm-1": [57, 65, 82, 87, 89, 97, 102, 130, 139, 142, 165, 181, 188, 199, 221, 234], "permittivity_that_each_adds": [0.01, 0.01, 0.26, 0.17, 0.3, 1.07, 0.76, 0.05, 0.56, 1.35, 0.01, 0.08, 0.25, 0.59, 0.33, 0.85], "other_optical_frequencies_cm-1": [55, 56, 64, 70, 73, 83, 95, 100, 106, 118, 129, 142, 150, 151, 195, 217, 274], "highest_polar_longitudinal_frequency_cm-1": 275}, "ground_state": {"method": "r²SCAN+rVV10", "program": "dft", "energy_above_hull_meV_per_atom": 14, "magnetic_order": "none"}, "notes_on_the_results": {"notes": ["The least direct gap is only 1.22 eV in r²SCAN+rVV10, whose gaps are usually too narrow, so the electronic permittivity and the figures that grow with it may be too large. In our tests r²SCAN's ε∞ was 7% above measurement in GaAs, but 29% in Cu₂O, whose band edge has d states.", "Of the 6.66 that the ions add to the mean permittivity, 1.35 comes from the vibration at 142 cm⁻¹ (kinetic energy 67% Y and 30% Te), 1.07 from that at 97 cm⁻¹ (58% Ba and 33% Te) and 0.85 from that at 234 cm⁻¹ (86% S and 12% Y). The lowest vibration that adds 0.1 or more is at 82 cm⁻¹ (72% Ba, 16% Te and 12% Y), and adds 0.26. The polar vibrations' mean frequency, weighted by what each adds and taken over inverse squares, is 124 cm⁻¹.", "The lowest optical vibration's kinetic energy is 75% Te and 25% Y, and the highest one's 98% S.", "The structure's symmetry forbids piezoelectricity."]}, "run_times": {"this_property": ["r²SCAN+rVV10 finite-difference Γ-point phonons with their ground state (12 atoms, 80 k-points): 68 s on 16 vCPUs (AMD EPYC).", "r²SCAN DFPT permittivity and Born charges with their ground state (12 atoms, 80 k-points, 240-point k-mesh for the density and further k-points of its own for the field's response): 2.1 min on 16 vCPUs (AMD EPYC).", "Together these used 51 vCPU-minutes."]}}